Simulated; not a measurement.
{"formula": "GaSnO2Cl", "space_group": "P2_1/m", "property": "effective masses", "method": {"name": "r²SCAN+rVV10 without spin–orbit coupling or phonons, as the bare bands' conductivity masses, averaged over each edge's carriers at 300 K", "program": "Our DFT code and BoltzTraP2 26.3.1", "known_error": "In our tests against HSE06 with spin–orbit coupling, r²SCAN's mean masses were 8% off for the electrons of 12 semiconductors and 13% off for the holes of nine, which were mostly too light."}, "notes": ["The layers lie in the ab plane.", "A carrier's mass is the harmonic mean over directions.", "The distance to the next band is the least at one k-point, among the states within 0.1 eV of the edge.", "Coordinates of k are in the reciprocal axes of the conventional cell.", "The remaining notes are on the crystal's structure and ground state.", "The gap in r²SCAN+rVV10 is typically 20 to 30% too narrow, by our tests."], "structure": {"cell": {"a": 7.18, "b": 3.819, "c": 7.329, "beta": 96.96}, "sites": [["Ga", "2e", 0.1412, 0.25, 0.0905], ["Sn", "2e", 0.6375, 0.25, 0.1774], ["O", "2e", 0.3702, 0.25, 0.9849], ["O", "2e", 0.8792, 0.25, 0.9983], ["Cl", "2e", 0.1901, 0.25, 0.3864]], "relaxed_in": "r²SCAN+rVV10", "starting_structure": "a calculated one from the Alexandria database"}, "values": {"electron_mass_mₑ": 1.3, "electron_masses_by_direction_mₑ": {"along a": 0.7, "along b": 1.6, "normal to the ab plane": 4.6}, "electron_mass_within_layers_mₑ": 0.96, "electron_density_of_states_mass_mₑ": 2.2, "effective_density_of_conduction_states_at_300_K_per_cm3": 7.9e+19, "conduction_bottom_at": "near k = (0.5, 0, −0.3)", "distance_to_the_next_conduction_band_eV": 0.92, "hole_mass_mₑ": 2.1, "hole_masses_by_direction_mₑ": {"normal to the ab plane": 1.2, "along a": 2.2, "along b": 6.5}, "hole_mass_within_layers_mₑ": 3.3, "hole_density_of_states_mass_mₑ": 2.5, "effective_density_of_valence_states_at_300_K_per_cm3": 1e+20, "valence_top_at": "zone-boundary point k = (0.5, 0, −0.5)", "distance_to_the_next_valence_band_eV": 0.88}, "ground_state": {"method": "r²SCAN+rVV10", "program": "our DFT code", "energy_above_hull_meV_per_atom": 91, "magnetic_order": "none"}, "repeats": [{"of": "a calculation of effective masses", "report": ["Carrier masses, on the structure that our DFT code relaxed, by BoltzTraP2 on VASP's bands in r²SCAN+rVV10 without spin–orbit coupling, whose gap is 3.28 eV. They are averaged over the carriers in all of a band edge's valleys at 300 K, with one relaxation time. Below, k is in the reciprocal axes of the conventional cell.", "Electrons, whose edge lies at a point near k = (0.5, 0, −0.3): 0.71 mₑ along a, 1.55 along b and 4.55 normal to the ab plane, with a harmonic mean of 1.32. Within the layers the mass runs from 0.71 mₑ along a to 1.55 along b, with a harmonic mean of 0.97. Their density-of-states mass, with all bands and valleys, is 2.16 mₑ. At the edge's own wavevector, the next band lies 1.19 eV higher. Among the states within 0.1 eV of the edge, that vertical distance falls to about 0.91 eV.", "Holes, whose edge lies at the zone-boundary point k = (0.5, 0, −0.5): 1.18 mₑ normal to the ab plane, 2.21 along a and 6.47 along b, with a harmonic mean of 2.06. Within the layers the mass runs from 2.21 mₑ along a to 6.47 along b, with a harmonic mean of 3.29. Their density-of-states mass, with all bands and valleys, is 2.50 mₑ. At the edge's own wavevector, the next band lies 1.03 eV lower. Among the states within 0.1 eV of the edge, that vertical distance falls to about 0.88 eV.", "Each run chooses its own uniform k-mesh, which here has 270 points, so part of any difference from another run may be the mesh's."], "run_times": {"this_calculation": ["BoltzTraP2, band interpolation and Boltzmann transport (10 atoms, 4 bands, 588 irreducible k-points): 6 s on 4 vCPUs (Intel Xeon)."]}}], "run_times": {"this_property": ["Our DFT code, r²SCAN+rVV10 single point with band energies, 5 runs (10 atoms, 48 k-points): from 10 s (bands at 278 k-points) to 17 s (bands at 320 k-points) on 16 vCPUs (Intel Xeon), summing to 66 s.", "Our DFT code, r²SCAN+rVV10 single point with band energies (10 atoms, 48 k-points, bands at 1 k-point): 4 s on 4 vCPUs (AMD EPYC).", "BoltzTraP2, band interpolation and Boltzmann transport (10 atoms, 4 bands, 582 irreducible k-points): 6 s on 4 vCPUs (Intel Xeon).", "Together these used 18 vCPU-minutes."]}}